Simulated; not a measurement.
{"formula": "Ba2AuIn2", "space_group": "Amm2", "property": "optical response and colour of a metal", "method": {"name": "r²SCAN", "program": "dft", "known_error": "In our tests on 21 metals, its reflectance near 633 nm missed the measured one by 4 percentage points in the median, but by 19 to 28 in copper, TiN and AuAl₂, and in an earlier test by 38 in VN."}, "notes": ["The spectrum is that of independent particles, without local fields or spin–orbit coupling. The free electrons' damping isn't calculated, but taken as 0.1 eV. The transitions between bands are smeared by 0.1 eV, and their lifetimes, which would smooth peaks and dips, are left out.", "A reflectance is a flat surface's at normal incidence, and the colour is that of its mirror reflection in daylight. They and ε are means over polarisations. The film is free-standing and has that mean ε, and the sunlight is AM1.5G. The sphere is far smaller than the wavelength, and a value for a range is a mean over photon energy.", "r²SCAN puts the filled d bands of Au too high, so any transitions from them begin too low, in a true metal by some tenths of an eV.", "The lowest plasmon is taken as the first energy at which ε₁ rises through zero with an ε₂ under 2, or under 5 if that zero is sharp. The strongest peak of energy loss can lie far higher. Over 8 eV ε₁ often grazes zero, so the plasmon can be many eV wide, and another zero could have counted. Its energy hasn't been tested against measurement."], "structure": {"cell": {"a": 4.391, "b": 4.919, "c": 15.593}, "sites": [["Ba", "2a", 0, 0, 0], ["Ba", "2a", 0, 0, 0.2444], ["Au", "2b", 0.5, 0, 0.4194], ["In", "2b", 0.5, 0, 0.6184], ["In", "2b", 0.5, 0, 0.8233]], "relaxed_in": "r²SCAN", "starting_structure": "a calculated one from the Alexandria database"}, "values": {"unscreened_plasma_energy_of_free_electrons_eV": 3.61, "least_unscreened_plasma_energy_over_polarisations_eV": 2.2, "polarisation_of_plasmon_and_onset": "along a", "lowest_plasmon_eV": 9.5, "interband_onset_eV": null, "reflectance_percent": {"450 nm": 44, "550 nm": 47, "633 nm": 49, "650 nm": 50}, "permittivity_at_633_nm": {"ε1": -2.4, "ε2": 11}, "interband_ε2": {"0.5 eV": 52, "0.75 eV": 50, "1 eV": 34, "1.25 eV": 18, "1.5 eV": 13, "2 eV": 11, "3 eV": 8.0, "5 eV": 4.3}, "plasmonic_quality_−ε1/ε2_at_633_nm": 0.22, "colour_CIELAB": {"L*": 74, "a*": 1, "b*": 4, "C*": 4}, "sunlight_absorbed_by_an_opaque_piece_percent": 42, "daylight_through_a_10_nm_film_percent": 39, "width_of_hyperbolic_range_eV": 0.0, "absorption_of_a_small_sphere_in_water_um2_per_um3": {"400 to 700 nm": 27, "700 to 1350 nm": 8.4}, "mean_interband_ε2_from_800_to_2500_nm": 33}, "ground_state": {"method": "r²SCAN", "program": "dft", "energy_above_hull_meV_per_atom": 107, "magnetic_order": "none"}, "notes_on_the_results": {"notes": ["The free electrons' plasma energy is 3.61 eV (4.3 along a, 4.0 along b and 2.2 along c). The plasmon is given for light polarised along a, where the crystal conducts best. That polarisation's ε₁ first rises through zero at 2.69 eV, but with an ε₂ of 4.7 that is too damped to count as a plasmon. With such a loss a zero counts only if its width is under a fifth of its energy, and this one's width is 2.09 eV. The lowest zero that is sharp, or has little loss, is the plasmon at 9.50 eV.", "Up to 8 eV, the mean ε₂ of the transitions between bands has a local peak of 60 at 0.6 eV. For light polarised along a, the ε₂ of the transitions between bands is already over 1 at 0.3 eV, the lowest energy that is looked at, so no onset is given. A clear window, in which it stays under 1 just above the plasmon, is looked for only where the plasmon lies under 5 eV.", "At 633 nm, depending on the polarisation, it reflects 49% along a, 46% along b and 52% along c, a contrast of 6 points.", "The absorption of a small sphere of it in water has no strong, clear peak between 0.5 and 5 eV, but rises to 108 μm² per μm³ by 5 eV. The sphere's plasmon needs ε₁ near −3.5 and a small ε₂.", "From 2.70 eV to 4.52 eV, ε₁ is negative for one polarisation and positive for another, and that is the widest of several such stretches. But to count as hyperbolic it has to be larger in size than ε₂ in both, and no such range is 0.05 eV wide. Within that stretch it comes nearest at 4.16 eV, where ε is 1.9 + 4.9i along a, −0.98 + 5.2i along b and −2.9 + 4.2i along c."]}, "run_times": {"this_property": ["r²SCAN single point with independent-particle optics (5 atoms, 336 k-points, 168-point k-mesh for the optics, 90 bands, k·p interpolation between the k-points): 60 s on 4 vCPUs (Intel Xeon)."]}}